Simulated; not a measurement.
{"formula": "Pb2Ti4O9F2", "space_group": "C2/m", "property": "electric field gradients and quadrupole couplings", "method": {"name": "r²SCAN", "program": "dft", "known_error": "In our tests on 74 crystals, 83 quadrupole couplings of various elements lay typically 10% from the measured ones, and within 25% four times in five, though small ones can be far off."}, "notes": ["The gradients are for atoms at rest. Vzz is the tensor's principal value of largest size. A coupling is the size of eQVzz/h, for the isotope's tabulated quadrupole moment Q (Stone, IAEA, INDC(NDS)-0833, 2021). A site's number counts its element's sites in the structure's order.", "Spin–orbit coupling is left out, which can move the gradients at and beside Pb. In our tests it moved some heavy elements' by next to nothing, and Bi's in Bi₂Se₃ by over half.", "We haven't compared a gradient at Pb with measurement, so the known error doesn't cover it.", "The remaining notes are on the crystal's structure and ground state.", "The gap in r²SCAN is typically 20 to 30% too narrow, by our tests."], "caution": "Some of these results are doubtful; see the notes after them.", "values": {"sites": {"Pb": {"Vzz_1e21_V_per_m2": 9.48, "asymmetry": 0.58}, "Ti1": {"Vzz_1e21_V_per_m2": 1.41, "asymmetry": 0.03, "Vzz_axis": "towards a neighbouring O", "isotope": "49Ti", "quadrupole_coupling_size_MHz": 8.45, "highest_NQR_line_MHz": 1.81}, "Ti2": {"Vzz_1e21_V_per_m2": -1.48, "asymmetry": 0.96, "Vzz_axis": "towards a neighbouring O", "isotope": "49Ti", "quadrupole_coupling_size_MHz": 8.85, "highest_NQR_line_MHz": 1.71}, "O1": {"Vzz_1e21_V_per_m2": -2.21, "asymmetry": 0.03, "isotope": "17O", "quadrupole_coupling_size_MHz": 1.37, "highest_NQR_line_MHz": 0.411}, "O2": {"Vzz_1e21_V_per_m2": -1.84, "asymmetry": 0.63, "isotope": "17O", "quadrupole_coupling_size_MHz": 1.14, "highest_NQR_line_MHz": 0.32}, "O3": {"Vzz_1e21_V_per_m2": 1.45, "asymmetry": 0.47, "isotope": "17O", "quadrupole_coupling_size_MHz": 0.897, "highest_NQR_line_MHz": 0.259}, "O4": {"Vzz_1e21_V_per_m2": -2.39, "asymmetry": 0.88, "isotope": "17O", "quadrupole_coupling_size_MHz": 1.48, "highest_NQR_line_MHz": 0.398}, "O5": {"Vzz_1e21_V_per_m2": -3.02, "asymmetry": 0.13, "isotope": "17O", "quadrupole_coupling_size_MHz": 1.87, "highest_NQR_line_MHz": 0.559}, "F": {"Vzz_1e21_V_per_m2": 3.19, "asymmetry": 0.4}}}, "structure": {"cell": {"a": 14.771, "b": 3.819, "c": 10.272, "beta": 133.09}, "sites": [["Pb", "4i", 0.4166, 0, 0.1605], ["Ti", "4i", 0.1214, 0, 0.5469], ["Ti", "4i", 0.16, 0, 0.2255], ["O", "2a", 0, 0, 0], ["O", "4i", 0.0617, 0, 0.6632], ["O", "4i", 0.1202, 0, 0.3527], ["O", "4i", 0.3021, 0, 0.758], ["O", "4i", 0.3517, 0, 0.4293], ["F", "4i", 0.2147, 0, 0.064]], "relaxed_in": "r²SCAN", "starting_structure": "a calculated one from the Materials Project"}, "ground_state": {"method": "r²SCAN", "program": "dft", "energy_above_hull_meV_per_atom": 0, "magnetic_order": "none"}, "notes_on_the_results": {"notes": ["Where the asymmetry is near 1, Vzz's sign and axis say little."]}, "run_times": {"this_property": ["r²SCAN single point with electric field gradients (17 atoms, 180 k-points): 8 s on 16 vCPUs (AMD EPYC)."]}}